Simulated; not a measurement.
{"formula": "PdGa", "space_group": "P2_13", "property": "relaxed structure and ground state", "method": {"name": "optB86b-vdW", "program": "VASP 6.6.1", "in_general": "The crystal is relaxed with density functional theory in VASP, a plane-wave PAW code, using optB86b-vdW, a nonlocal van der Waals functional, with spin. DFT starts from a learned potential's guess (PET-MAD or PET-OMat) where that lies near the starting structure, and from the starting structure too where the guess goes far. A few collinear magnetic orders are tried wherever a moment survives, and the relaxation keeps the starting symmetry unless such an order lowers it. All this is at 0 K, for perfectly ordered crystals, without zero-point energy, spin–orbit coupling or a Hubbard U. VASP gives the energies, forces and stresses, and our own optimiser moves the atoms and the cell, with the stress corrected for the finite cutoff."}, "values": {"volume_Å3_per_atom": 14.92, "density_g_per_cm3": 9.8, "formation_energy_eV_per_atom": -0.647, "band_gap_eV": 0.0, "magnetic_order": "none"}, "structure": {"cell": {"a": 4.923}, "sites": [["Pd", "4a", 0.3577, 0.3577, 0.3577], ["Ga", "4a", 0.657, 0.657, 0.657]], "relaxed_in": "optB86b-vdW", "starting_structure": "a measured one from the Crystallography Open Database", "before_relaxation": {"space_group": "P2_13", "cell": {"a": 4.897}, "sites": [["Pd", "4a", 0.3576, 0.3576, 0.3576], ["Ga", "4a", 0.657, 0.657, 0.657]]}}, "measured": ["Measured at 295 K: a = 4.897 Å (Armbrüster et al., Zeitschrift für Kristallographie - New Crystal Structures 225, 617, 2010; COD 8103055). The relaxed volume is 1.6% larger. In the measured cell, the relaxed fractional coordinates put every atom within 0.01 Å of its measured place."], "notes_on_the_results": {"notes": ["Relaxed PdGa: space group P2_13, 8 atoms in the primitive cell, 14.92 Å³ per atom, 9.80 g/cm³", "Neighbours: Pd has 7 Ga (1 at 2.55, 3 at 2.59 and 3 at 2.72 Å) and 6 Pd at 3.02 Å. Ga has 7 Pd (1 at 2.55, 3 at 2.59 and 3 at 2.72 Å) and 6 Ga at 3.05 Å.", "Formation energy: −0.647 eV per atom, from fcc Pd (space group Fm-3m, ferromagnetic in optB86b-vdW, unlike the real metal) and α-Ga (space group Cmce).", "Magnetism: no moments. No lower state came from starting with parallel spins.", "Band gap (optB86b-vdW): none, so it is a metal. Its electrons could fill whole bands, but these overlap the next by at least 1.52 eV. The density of states at the Fermi level, averaged over about 0.1 eV, is 0.27 per eV per atom."]}, "run_times": {"this_calculation": ["VASP, optB86b-vdW single point, 4 runs (8 atoms): from 25 s (54 k-points, spin-polarised, light settings) to 55 s (250 k-points, spin-polarised, light settings) on 16 vCPUs, summing to 2.8 min.", "The learned potential PET-OMat, finite-difference Hessian to precondition DFT's relaxation (8 atoms): 9 s on 4 vCPUs (AMD EPYC).", "VASP, optB86b-vdW relaxation (8 atoms, 250 k-points, 3 steps): 1.8 min on 16 vCPUs (AMD EPYC).", "VASP, optB86b-vdW single point with band energies (8 atoms, 432 k-points, bands at 69 k-points): 1.8 min on 16 vCPUs (Intel Xeon).", "Together these used 1.7 vCPU-hours."]}}